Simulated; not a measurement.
{"reaction": "[RuF₅(H₂O)]²⁻ + F⁻ ⇌ [RuF₆]³⁻ + H₂O", "what": "Binding of F⁻, to give Ru(III) with 6 × fluoride, at a net charge of −3", "ligand": {"name": "fluoride", "as_a_neutral_molecule": "HF", "SMILES_without_its_movable_protons,_and_with_its_donors_numbered": "[F-:1]"}, "about": "An equilibrium in water at 25 °C and infinite dilution, of the sort that decides what wet etches, cleans and polishes dissolve and keep in solution. A complex here has one central atom, and is given in its lowest form found, with whatever number of bound waters that has. Ions and ligands are crossed to fill series, so many of these species would really precipitate, polymerise or react further, or form too slowly to be seen, and none of that is considered.", "series": ["Binding of F⁻, to give M(III) with 6 × fluoride, at a net charge of −3", "Binding of L, with a charge of −1, to give Ru(III) with 6 × L, at a net charge of −3", "Binding of F⁻, to give Ru(III) with n × fluoride, at a net charge of +3 − n"], "method": {"solvent": "There are two models of the water, both inside a continuum. The fuller one gives each solute 12 explicit outer waters, beyond any that are bound to its centre. The other has no outer waters. The continuum has no hydrogen bonds, and hydrates small or highly charged ions too weakly, so without outer waters a reaction that neutralises charge is often too favourable by many powers of ten.", "structures": "The learned potential OrbMol-v2, with a cheap continuum and corrections from DFT, searched the number of bound waters, the donors, the protons' places, the shape and the conformation. The lowest forms were then relaxed in B3LYP-D4 by PySCF, in C-PCM water with SMD's radii, with def2-SVP on H to F, def2-TZVP on heavier atoms (less the main groups' f functions), and diffuse functions on N, chalcogens and halogens. They were ranked by their free energy in ωB97M-V, the main method, less 8 kJ/mol for each bound water, which is our estimate of its gain from outer waters. The lowest was given outer waters, as were any close second and any likely form with one or two more bound waters, which may last only among outer ones. The lowest of those was then taken, by that method and the potential's vibrations, or by DFT's own where those were in doubt. It's used in every method. The model with no outer waters uses the form from which that cluster was begun, which needn't be its own lowest. Except under its clusters, a species is described below as it is with no outer waters.", "outer_waters": "The learned potential searched about 250 arrangements of the outer waters on that form, and B3LYP-D4 relaxed the whole of the likeliest cluster in which the solute keeps its protons and ligands. Its vibrations are from one-sided differences of DFT's forces, less the potential's estimate of their anharmonic error. A solute X has the chemical potential of X(H₂O)₁₂, less that of (H₂O)₁₂ at a twelfth of the liquid's concentration. One minimum so stands for the liquid's many arrangements. Bound waters may come off as it relaxes, which leaves more than 12 outer ones, and those further ones are subtracted at water's own chemical potential. The solute's conformation isn't searched again among the waters, so it may keep an inner hydrogen bond that they would really open. A free ligand, or an ion with only water's ligands, usually has the mean of two or three independent searches. Any CCSD(T) value with outer waters is ωB97M-V's, plus what CCSD(T) changes in the reaction without them, in which each proton is for this counted as H₃O⁺ less H₂O. There is none if a species has another form among the waters.", "free_energies": "All methods share the terms for nuclear motion: a rigid rotor with B3LYP-D4's unscaled harmonic vibrations, from differences of its forces, with Grimme's free-rotor entropy for modes under about 100 cm⁻¹. Small imaginary wavenumbers, which waters' nearly free turns often give, count as real. The terms include the spin's multiplicity and the symmetry number, which for a complex and its clusters is that of its donors on the nearest ideal polyhedron, halved if it's chiral and its ligand isn't. A linear complex has the whole molecule's, if that is larger. Other forms, conformers and orbital degeneracy aren't counted. Solutes are at 1 mol/L, and water is the pure liquid.", "stand_ins": "So it searched again, with a closed-shell element standing in for the centre, for the forms and outer waters of [RuF₅(H₂O)]²⁻, and for the forms and outer waters of [RuF₆]³⁻. DFT relaxed both results with the real element, and the second was taken if it was clearly lower or a new form.", "energies": "Final energies are single points by PySCF, in the def2-TZVPD basis with density fitting, in SMD's continuum of water at 25 °C, with SMD18's radii for Br and I and at least 2 Å for each metal. Elements past Kr have def2's scalar-relativistic core potentials, and there is no other relativity, no spin–orbit coupling and no counterpoise correction. The second continuum is C-PCM, with 1.2 times the van der Waals radii (1.32 Å for H, and at least 2.4 Å for metals) and no surface tensions. The values in a vacuum are on the same structures. There most ions with two or more negative charges don't bind their last electrons, which only the basis holds in. Open shells are unrestricted. Several fillings of the centre's open shell were tried where its levels lie close.", "water": "With outer waters, a water molecule's chemical potential is the step from (H₂O)₁₂ to (H₂O)₁₃, by the means of about 16 searches of each. Without them, it's that of one molecule in the continuum, at 55.34 mol/L.", "properties": "Charges, spins and Wiberg's bond orders are of ωB97M-V's orbitals in SMD, in intrinsic atomic orbitals that are built on the free atoms' Hartree–Fock orbitals. The frontier levels are that calculation's too, where the lowest empty one is often a diffuse state, and the dipole is about the centre of mass.", "tests": "Of 464 species that were searched again with twice the starts, 13 came out over 14 kJ/mol lower with outer waters, which is 2.5 powers of ten in a constant, and 13 as much higher. The largest fall was 25 kJ/mol. Of 925 searches of outer waters on ions that had several, 1 ended over 25 kJ/mol above their middle one, or the lower of two. Such a stray is left out, but wouldn't be noticed in a complex with a ligand, which nearly always has only one. In 189 reactions with no outer waters, ωB97M-V/def2-QZVPPD was 2.9 kJ/mol from the main method on average (4.2% of their free energies' mean size). In 189 reactions with no outer waters, ωB97M-V by Psi4 was 0.9 kJ/mol from the main method on average (1.3% of their free energies' mean size).", "runs": "The runs below include those on rival forms, whose warnings needn't apply to the forms that are used."}, "results": [{"model": "with 12 outer waters", "equation": "[RuF₅(H₂O)]²⁻ + F⁻ ⇌ [RuF₆]³⁻ + H₂O", "known_error": "Against 553 binding constants that were measured, or follow from measured constants, ωB97M-V's values with 12 outer waters were 2.5 powers of ten off on average (50% of their mean size), with a mean error of +1.8. The other methods' average misses were: PBE0-D3(BJ) 3.3, r²SCAN-D4 2.9, CCSD(T) 2.5 (on 131). Between like-charged cases that differ only in the ion or the ligand, the 2741 changes were off by 67% of their measured mean size, and 92% of the 1754 of a power of ten or more had the right sign. Within one oxidation state, the 2708 changes were off by 67% of their measured mean size, and 92% of the 1736 of a power of ten or more had the right sign. The check of ωB97M-V, whose marks were 2 powers of ten, 50% and 85%, was missed. For the 270 with a ligand that we class, like this one, as binding by one donor, the mean error was +0.3, with a standard deviation of 1.9. For the 44 with this ligand, the mean error was +0.1, with a standard deviation of 1.5. Too few have this case's charges or this ion to give an error for those.", "scatter": "Independent searches of one solute's outer waters scatter by about 6 kJ/mol, which here is a standard deviation of about 1.5 in the value.", "log₁₀ K of binding": {"ωB97M-V": -4.7, "PBE0-D3(BJ)": -5.7, "r²SCAN-D4": -6.2}, "agreement": "The 3 methods agree in sign, and span 1.5, or 32% of ωB97M-V's value. They share the structures and the model of the water, whose errors aren't in that spread."}, {"model": "with no outer waters", "equation": "[RuF₅(H₂O)]²⁻ + F⁻ ⇌ [RuF₆]³⁻ + H₂O", "known_error": "Against 553 binding constants that were measured, or follow from measured constants, ωB97M-V's values with no outer waters were 9.3 powers of ten off on average (185% of their mean size), with a mean error of +9.3. The other methods' average misses were: PBE0-D3(BJ) 10.0, r²SCAN-D4 10.1, LC-ωPBE-D3(BJ) 10.4, CCSD(T) 9.1 (on 188). Between like-charged cases that differ only in the ion or the ligand, the 2741 changes were off by 121% of their measured mean size, and 93% of the 1754 of a power of ten or more had the right sign. Within one oxidation state, the 2708 changes were off by 120% of their measured mean size, and 93% of the 1736 of a power of ten or more had the right sign. The check of ωB97M-V, whose marks were 2 powers of ten, 50% and 85%, was missed. For the 270 with a ligand that we class, like this one, as binding by one donor, the mean error was +6.9, with a standard deviation of 5.1. For the 44 with this ligand, the mean error was +14.4, with a standard deviation of 3.7. Too few have this case's charges or this ion to give an error for those.", "log₁₀ K of binding": {"ωB97M-V": 5.0, "PBE0-D3(BJ)": 4.3, "r²SCAN-D4": 4.8, "LC-ωPBE-D3(BJ)": 4.1}, "agreement": "The 4 methods agree in sign, and span 0.9, or 18% of ωB97M-V's value. They share the structures and the model of the water, whose errors aren't in that spread.", "in_another_continuum": {"ωB97M-V in C-PCM": 4.1}}], "free_energy's_parts_kJ_per_mol": {"ωB97M-V energy in a vacuum": 580.2, "ωB97M-V SMD solvation": -605.9, "B3LYP-D4 nuclear motion, with spin and symmetry": -2.6, "total with no outer waters": -28.3, "ωB97M-V change to the model with outer waters": 55.0, "total with 12 outer waters": 26.7}, "species": [{"species": "[RuF₅(H₂O)]²⁻", "spin": "doublet", "spins_tried": ["doublet", "quartet"], "ωB97M-V_⟨S²⟩": 0.752, "coordination_number": 6, "shape": "octahedral", "opposite_each_other": ["F and F", "F and F", "F and H₂O"], "bonds_to_the_centre": [{"donor": "F", "B3LYP-D4_lengths_Å": [1.999, 2.0, 2.0, 2.0, 2.04], "ωB97M-V_bond_orders": [0.41, 0.41, 0.41, 0.41, 0.37]}, {"donor": "H₂O", "B3LYP-D4_lengths_Å": [2.152], "ωB97M-V_bond_orders": [0.26]}], "ωB97M-V_charges_e": {"Ru": 1.52, "F, on average": -0.73, "H₂O": 0.15}, "ωB97M-V_spin_on_the_centre": 0.9, "most_positive_proton": {"on": "O", "ωB97M-V_charge_e": 0.431, "B3LYP-D4_bond_length_Å": 0.973}, "ωB97M-V_levels_eV": {"highest filled": -7.841, "lowest empty": 0.783}, "ωB97M-V_dipole_D": 10.41, "ωB97M-V_SMD_solvation_energy_kJ_per_mol": -957.2, "B3LYP-D4_zero_point_energy_kJ_per_mol": 88.7, "symmetry_number": 4, "searched": {"relaxations by the learned potential": 1760, "constitutions ranked by DFT": 28, "forms that DFT began to relax": 38}, "other_forms": [{"form": "[RuF₅]²⁻", "spin": "quartet", "shape": "square pyramidal", "donors": {"F": 5}, "free_energy_above_it_with_no_outer_waters_kJ_per_mol": {"ωB97M-V": 51.9, "PBE0-D3(BJ)": 26.1, "r²SCAN-D4": 22.3, "LC-ωPBE-D3(BJ)": 31.5}}], "its_clusters_with_outer_waters": [{"hydrogen_bonds_given_to_the_outer_waters": 2, "hydrogen_bonds_taken_from_them": 9, "ωB97M-V_charge_on_them_e": -0.41, "B3LYP-D4_bonds_to_the_centre_Å": {"F": [1.983, 2.002, 2.004, 2.008, 2.066], "H₂O": [2.098]}, "ωB97M-V_chemical_potential_less_that_with_no_outer_waters_kJ_per_mol": -74.7}]}, {"species": "F⁻", "spin": "singlet", "ωB97M-V_most_negative_donor's_charge_e": -1.0, "ωB97M-V_levels_eV": {"highest filled": -10.196, "lowest empty": 3.901}, "ωB97M-V_dipole_D": 0.0, "ωB97M-V_SMD_solvation_energy_kJ_per_mol": -358.7, "B3LYP-D4_zero_point_energy_kJ_per_mol": 0.0, "symmetry_number": 1, "its_clusters_with_outer_waters": [{"hydrogen_bonds_given_to_the_outer_waters": 0, "hydrogen_bonds_taken_from_them": 5, "ωB97M-V_charge_on_them_e": -0.36, "ωB97M-V_chemical_potential_less_that_with_no_outer_waters_kJ_per_mol": -73.5}, {"hydrogen_bonds_given_to_the_outer_waters": 0, "hydrogen_bonds_taken_from_them": 4, "ωB97M-V_charge_on_them_e": -0.35, "ωB97M-V_chemical_potential_less_that_with_no_outer_waters_kJ_per_mol": -68.4}, {"hydrogen_bonds_given_to_the_outer_waters": 0, "hydrogen_bonds_taken_from_them": 4, "ωB97M-V_charge_on_them_e": -0.33, "ωB97M-V_chemical_potential_less_that_with_no_outer_waters_kJ_per_mol": -70.5}]}, {"species": "[RuF₆]³⁻", "spin": "doublet", "spins_tried": ["doublet", "quartet"], "ωB97M-V_⟨S²⟩": 0.754, "coordination_number": 6, "shape": "octahedral", "bonds_to_the_centre": [{"donor": "F", "B3LYP-D4_lengths_Å": [2.031, 2.032, 2.033, 2.033, 2.034, 2.034], "ωB97M-V_bond_orders": [0.38, 0.37, 0.37, 0.37, 0.37, 0.37]}], "ωB97M-V_charges_e": {"Ru": 1.56, "F, on average": -0.76}, "ωB97M-V_spin_on_the_centre": 0.92, "ωB97M-V_levels_eV": {"highest filled": -7.393, "lowest empty": 1.134}, "ωB97M-V_dipole_D": 0.0, "ωB97M-V_SMD_solvation_energy_kJ_per_mol": -1890.9, "B3LYP-D4_zero_point_energy_kJ_per_mol": 24.2, "B3LYP-D4_symmetric_stretch_of_the_bonds_to_the_centre_cm⁻¹": 474, "symmetry_number": 24, "searched": {"relaxations by the learned potential": 1408, "constitutions ranked by DFT": 8, "forms that DFT began to relax": 12}, "B3LYP-D4_harmonic_wavenumbers_cm⁻¹": "170 175 180 180 186 204 229 234 239 242 252 421 429 431 474", "B3LYP-D4_atoms_Å": "Ru 0.000 0.000 0.000; F 0.788 -1.691 0.804; F -0.075 0.846 1.848; F -1.874 -0.744 0.260; F -0.788 1.691 -0.804; F 1.874 0.745 -0.260; F 0.075 -0.846 -1.848", "its_clusters_with_outer_waters": [{"hydrogen_bonds_given_to_the_outer_waters": 0, "hydrogen_bonds_taken_from_them": 12, "ωB97M-V_charge_on_them_e": -0.76, "B3LYP-D4_bonds_to_the_centre_Å": {"F": [2.013, 2.016, 2.02, 2.025, 2.026, 2.032]}, "ωB97M-V_chemical_potential_less_that_with_no_outer_waters_kJ_per_mol": -99.6}], "the_first_cluster's_B3LYP-D4_atoms_Å": "Ru 0.000 0.000 0.000; F 0.768 -1.743 0.653; F -0.217 0.608 1.927; F -1.841 -0.845 -0.001; F -0.804 1.734 -0.653; F 1.845 0.813 -0.014; F 0.249 -0.592 -1.921; O 2.329 -1.957 -2.821; H 1.529 -1.468 -2.505; H 2.405 -1.728 -3.759; O 0.033 4.128 0.349; H -0.337 3.978 1.243; H -0.215 3.298 -0.118; O 0.044 -4.002 -0.657; H 0.334 -3.190 -0.186; H -0.860 -3.778 -0.959; O -1.102 3.004 2.656; H -1.114 3.078 3.622; H -0.736 2.108 2.453; O 2.625 3.215 0.913; H 1.775 3.679 0.740; H 2.417 2.300 0.622; O -2.256 -0.341 3.472; H -1.465 -0.058 2.965; H -2.982 -0.197 2.827; O 3.393 -2.252 1.074; H 2.427 -2.091 1.001; H 3.753 -1.696 0.348; O -3.984 0.126 1.272; H -3.261 -0.313 0.769; H -3.793 1.079 1.107; O -2.484 -2.965 -1.419; H -2.306 -2.177 -0.846; H -3.326 -3.331 -1.109; O -1.730 -1.314 -3.599; H -1.002 -0.978 -3.030; H -2.164 -1.966 -3.014; O 3.938 -0.495 -1.071; H 3.492 -1.031 -1.767; H 3.202 0.048 -0.705; O -3.033 2.662 0.647; H -2.315 2.310 0.076; H -2.546 2.897 1.465"}], "run_times": ["a search by a learned potential (OrbMol-v2, with a cheap continuum), with single points by B3LYP-D4 in C-PCM water in PySCF, 7 runs (3 to 12 atoms): 18 to 156 s each on 8 vCPUs (AMD EPYC).", "relaxation of the likeliest forms by B3LYP-D4 in C-PCM water, in PySCF, 12 runs (7 to 9 atoms): 56 to 718 s each on 8 vCPUs (AMD EPYC, Intel Xeon).", "a search by a learned potential (OrbMol-v2, with a cheap continuum), with single points and forces by B3LYP-D4 in C-PCM water in PySCF, 6 runs (7 to 12 atoms): 53 to 159 s each on 8 vCPUs (AMD EPYC, Intel Xeon).", "a search by a learned potential (OrbMol-v2, with a cheap continuum and a closed-shell stand-in for the centre), with single points by B3LYP-D4 in C-PCM water in PySCF, 2 runs (9 atoms): 80 to 141 s each on 8 vCPUs (AMD EPYC).", "a search by a learned potential (OrbMol-v2, with a cheap continuum and a closed-shell stand-in for the centre), with single points and forces by B3LYP-D4 in C-PCM water in PySCF, 4 runs (7 to 9 atoms): 65 to 140 s each on 8 vCPUs (AMD EPYC, Intel Xeon).", "relaxation of the likeliest forms by B3LYP-D4 in C-PCM water, in PySCF, 3 runs (3 to 6 atoms): 17 to 527 s each on 4 vCPUs (AMD EPYC, Intel Xeon).", "vibrations by B3LYP-D4 in C-PCM water, in PySCF, 4 runs (3 to 9 atoms): 5 to 223 s each on 4 vCPUs (AMD EPYC, Intel Xeon).", "def2-TZVPD single points in PySCF, in four functionals in SMD water, and in ωB97M-V also in C-PCM and a vacuum, 8 runs (1 to 9 atoms): 8 to 247 s each on 4 vCPUs (AMD EPYC).", "a search of outer waters by a learned potential (OrbMol-v2, with a cheap continuum), 5 runs (37 to 45 atoms): 367 to 502 s each on 32 vCPUs (AMD EPYC, Intel Xeon).", "relaxation with outer waters by B3LYP-D4 in C-PCM water, in PySCF, 7 runs (37 to 45 atoms): 219 to 3,863 s each on 16 vCPUs (AMD EPYC, Intel Xeon).", "a search of outer waters by a learned potential (OrbMol-v2, with a cheap continuum), with a closed-shell stand-in for the centre, 2 runs (43 to 45 atoms): 942 to 962 s each on 32 vCPUs (AMD EPYC).", "vibrations with outer waters by B3LYP-D4 in C-PCM water, in PySCF, 7 runs (37 to 45 atoms): 590 to 1,663 s each on 32 vCPUs (AMD EPYC, Intel Xeon).", "def2-TZVPD single points in PySCF, in three functionals in SMD water, 2 runs (43 to 45 atoms): 929 to 1,021 s each on 16 vCPUs (AMD EPYC, Intel Xeon).", "single point by B3LYP-D4 in C-PCM water, in PySCF (1 atoms): 10 s on 4 vCPUs (AMD EPYC).", "def2-TZVPD single points in PySCF, in three functionals in SMD water, 3 runs (37 atoms): 510 to 528 s each on 8 vCPUs (AMD EPYC)."]}